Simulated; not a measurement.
{"formula": "LiLa2Te4", "space_group": "P2_1/m", "property": "relaxed structure and formation energy", "method": {"name": "r²SCAN+rVV10", "program": "dft", "known_error": "On compounds with a large volume per atom in our tests, it missed measured formation enthalpies by 0.06 eV per atom and volumes by 1.7% on average."}, "notes": ["A learned potential took the relaxation's first steps, and DFT finished it. No distortion of lower symmetry was looked for, except any that an order of spins or orbitals brings, so the crystal may be unstable against one.", "The values with spin–orbit coupling rest on a further run, with no atom moved. All the others leave it out.", "The hull is built from a list of measured and predicted phases of these elements, in the same method. Most of those were relaxed by a learned potential and then loosely by DFT, which in a few left the potential's cell as it was.", "The states at the Fermi level are averaged over about 0.1 eV.", "A label such as La1 counts that element's sites, in the structure's order.", "The formation energy is relative to bcc Li, double hcp La and trigonal Te.", "Our list of phases has no other structure of this formula, so none was compared."], "values": {"formation_energy_eV_per_atom": -1.573, "energy_above_hull_meV_per_atom": 59, "cohesive_energy_eV_per_atom": 4.44, "band_gap_eV": 0.0, "states_at_fermi_level_per_eV_per_atom": 0.1, "unenhanced_sommerfeld_coefficient_mJ_per_K2_per_mol_of_atoms": 0.24, "density_g_per_cm3": 6.14, "volume_Å3_per_atom": 30.73, "magnetic_order": "none", "formation_energy_with_spin_orbit_eV_per_atom": -1.567, "band_gap_with_spin_orbit_eV": 0.0, "states_at_fermi_level_with_spin_orbit_per_eV_per_atom": 0.11, "dimensions_of_bonding": 3, "is_polar": false, "nearest_neighbours_Å": {"Li–Te": 2.6, "La–Te": 3.18}, "neighbours": {"Li": "4 Te (1 at 2.60, 1 at 2.61 and 2 at 2.66 Å) and 1 La at 3.48 Å [LiTe₄, with angles of 76, 111 and 126°]", "La1": "8 Te at 3.26 to 3.45 Å and 1 Li at 3.48 Å", "La2": "8 Te at 3.18 to 3.44 Å", "Te1": "1 Li at 2.61 Å and 4 La (1 at 3.18, 1 at 3.26 and 2 at 3.45 Å)", "Te2": "1 Li at 2.60 Å and 4 La (1 at 3.18, 1 at 3.26 and 2 at 3.43 Å)", "Te3": "1 Li at 2.66 Å, 1 Te at 3.12 Å and 4 La at 3.33 to 3.44 Å"}, "lowest_mixture_of_other_formulas": [{"formula": "La6Te11", "space_group": "C222", "share_of_atoms": 0.607, "formation_energy_eV_per_atom": -1.717, "structure_is_from": "our own calculations"}, {"formula": "Li2Te", "space_group": "Fm-3m", "share_of_atoms": 0.214, "formation_energy_eV_per_atom": -1.178, "structure_is_from": "the Materials Project"}, {"formula": "La2Te3", "space_group": "Pnma", "share_of_atoms": 0.179, "formation_energy_eV_per_atom": -1.885, "structure_is_by_analogy": true}], "energy_above_that_mixture_meV_per_atom": 59}, "structure": {"cell": {"a": 7.718, "b": 6.406, "c": 9.11, "beta": 107.19}, "sites": [["Li", "2e", 0.2309, 0.25, 0.1825], ["La", "2e", 0.7584, 0.25, 0.0657], ["La", "2e", 0.7626, 0.25, 0.5643], ["Te", "2e", 0.0681, 0.25, 0.8878], ["Te", "2e", 0.0708, 0.25, 0.397], ["Te", "4f", 0.485, 0.0067, 0.746]], "relaxed_in": "r²SCAN+rVV10", "before_relaxation": {"source": "a calculated one from the Alexandria database", "space_group": "P2_1/m", "cell": {"a": 7.831, "b": 6.306, "c": 9.192, "beta": 107.11}, "sites": [["Li", "2e", 0.224, 0.25, 0.1811], ["La", "2e", 0.7609, 0.25, 0.0661], ["La", "2e", 0.7633, 0.25, 0.5648], ["Te", "2e", 0.0681, 0.25, 0.8865], ["Te", "2e", 0.0706, 0.25, 0.3985], ["Te", "4f", 0.486, 0.0058, 0.7466]]}}, "notes_on_the_results": {"notes": ["No lower state came from starting with parallel spins."]}, "run_times": {"relaxation_and_ground_state": ["The learned potential PET-MAD, first guess at the structure, which DFT may not use (14 atoms): 17 s on 4 vCPUs (AMD EPYC).", "r²SCAN+rVV10 single point (14 atoms, 24 k-points, spin-polarised): 59 s on 4 vCPUs (Intel Xeon).", "r²SCAN+rVV10 single point, 4 runs (14 atoms): from 7 s (80 k-points, light settings) to 53 s (80 k-points, spin-polarised, light settings) on 16 vCPUs (AMD EPYC), summing to 98 s.", "r²SCAN+rVV10 relaxation (14 atoms, 90 k-points, 6 steps): 2.0 min on 16 vCPUs (AMD EPYC).", "r²SCAN+rVV10 single point with band energies (14 atoms, 120 k-points, bands at 175 k-points): 34 s on 16 vCPUs (AMD EPYC).", "r²SCAN+rVV10 single point with density of states (14 atoms, 48 k-points, 384-point k-mesh for the density of states): 22 s on 16 vCPUs (AMD EPYC).", "r²SCAN+rVV10+SOC single point with density of states (14 atoms, 48 k-points, 384-point k-mesh for the density of states): 8.3 min on 16 vCPUs (AMD EPYC).", "Together these used 3.5 vCPU-hours."]}}